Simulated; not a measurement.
{"material": "HfO2 with Sr on 3.12% of the cation sites and compensating vacancies on 1.56% of the O sites, as a (111) film at 0% biaxial strain", "series": ["Fluorite oxides with 1 Sr on cation sites and 1 anion vacancy, in a cell of 32 formula units, as a (111) film at 0% strain: the host changes", "HfO2 with 1 X on cation sites and 1 anion vacancy, in a cell of 32 formula units, as a (111) film at 0% strain: the element X changes", "HfO2 with n Sr on cation sites and n anion vacancies, in a cell of 32 formula units, as a (111) film at 0% strain: the number n changes", "HfO2 with 1 Sr on cation sites and 1 anion vacancy, in a cell of 32 formula units, as a (111) film: the strain changes"], "method": "Plane-wave PAW DFT in our DFT code, with static nuclei, in a neutral periodic cell of 32 formula units, Hf31SrO63. Structures were searched with the learned potential PET-MAD, which also proposed the steps, and relaxed on r²SCAN+rVV10's forces at the k-point (¼, ¼, ¼). Values in r²SCAN, PBEsol and LDA are each relaxed again in that functional, on its own lattice, and HSE06's are single points on the r²SCAN+rVV10 structures. Energies, gaps and charges are taken on four k-points that include Γ, after a search for lower electronic states, which also tries spin in the main method, and in the others if the gap is narrow. A gap is between the last filled and the first empty level there, a defect's included. The smooth cutoff is centred at 570 eV, or 510 eV in HSE06. The film is a bulk cell with no surfaces, whose plane is held at this strain from the same composition's stress-free polar phase (positive is tensile). It can stretch and shear out of that plane. The polar phase's long axis is a, its polar and spacer layers alternate along b, and its polar axis is c. Space groups are those of the pure oxides. Each phase was tested for a plateau by relaxing its atoms further, towards 0.001 eV/Å, and then its cell if they moved, and any fall of over 0.5 meV per formula unit was kept. The cations are in one fixed quasi-random arrangement. Coordinations are Hoppe's effective ones, with their weighted bond lengths. PET-MAD tried each compensating vacancy or guest anion on each site in turn, separately in each stress-free phase. The search for the tetragonal phase leans against forms in which Hf and Zr lose their eighth bond, and of two searches for a sevenfold phase, one that keeps it whole is preferred to one that half collapses. Each rival phase is clamped to the same plane, in the lowest of the orientations that fit it best. The polar phase has the film's named orientation, and is listed again in its own lowest one, which is the fair match for its rivals. Lattices are in the first one's axes. The orientations that are tried follow the pure phase's shape and symmetry, so with dopants or vacancies an untried one can lie lower. The other methods keep the main one's orientations, which needn't be their lowest, as the functionals differ in how far they favour a denser one. A phase that wasn't found may last in an orientation that fits less well. Two cells' levels are lined up by the mean electrostatic potential at their O atoms. There is no vibrational, surface or interface energy.", "known_errors": ["The checks against measurements give mean differences, for r²SCAN+rVV10 unless another method is named. Our marks were set beforehand. A value's is in brackets, and changes between compositions or stresses have to be within 50% of their size, with 80% going the right way.", "The polar phase's lattice constants, against measured ones of HfO2 with Ce, Y or Zr and of ZrO2: 0.6% off on 16 values (mark 1%). This met our marks.", "The HSE06 gap, against a film of Hf0.5Zr0.5O2: 6% too high on 1 value (mark 10%). This met our marks.", "The tetragonal phase's energy over the monoclinic's at 0 K, against the heats of that change in hot HfO2 and ZrO2: 28% too high on 2 values (mark 30%); the change is 98% off. This missed our marks.", "Whether the dopants with which one lab found a high remanent polarisation (Y, La, Sr, Ba, Nd, Sm and Er) favour polar over monoclinic HfO2, at 6.25%, more than those with a low one (Al, Ga, In, Mg, Co and Ni): 42 of 42 pairs go the right way. This met our marks. The order within either group wasn't tested.", "Which way HfO2's phases move with more Y, Sr, Ba, Mg or Ce, against experiment: 5 of 6 go the right way. This met our marks. The wrong one is Mg's.", "Other dopants weren't checked, nor the effects of vacancies or strain.", "VASP's r²SCAN+rVV10 differs by 6% on 23 energies (of 36 meV per formula unit on average).", "In undoped crystals, on 33 energies (of 47 meV per formula unit on average), the differences from the RPA are 6% for r²SCAN+rVV10, 33% for r²SCAN, 13% for PBEsol, 35% for LDA and 50% for HSE06.", "A doped cell's stress-free phases are searched twice, the second time harder. So a lower form may remain.", "Another quasi-random arrangement of the dopants changed 84 energies between phases by 24% on average, and 28 meV per formula unit at most."], "doubts": ["Some of these results are doubtful; see the notes after them."], "energy_over_the_polar_phase_meV_per_formula_unit": {"monoclinic (P2₁/c)": {"r²SCAN+rVV10": 52.0, "r²SCAN": 30.4, "PBEsol": 40.8, "LDA": 63.3, "HSE06": 15.6, "methods_agree_on_the_sign": "yes"}, "antipolar orthorhombic (Pbca)": {"r²SCAN+rVV10": -18.4, "r²SCAN": -16.0, "PBEsol": -15.3, "LDA": -16.3, "HSE06": -15.2, "methods_agree_on_the_sign": "yes"}, "best-oriented polar": {"r²SCAN+rVV10": 0.0, "r²SCAN": 0.0, "PBEsol": 0.0, "LDA": 0.0, "HSE06": 0.0, "methods_agree_on_the_sign": "too close to tell"}}, "lowest_of_these": {"r²SCAN+rVV10": "antipolar", "r²SCAN": "antipolar", "PBEsol": "antipolar", "LDA": "antipolar", "HSE06": "antipolar"}, "changes": {"from": "HfO2 with Sr on 3.12% of the cation sites and compensating vacancies on 1.56% of the O sites, stress-free", "the monoclinic (P2₁/c) phase's energy over that of the polar phase in the film's named orientation, in meV per formula unit": {"r²SCAN+rVV10": 83.2, "r²SCAN": 78.6, "PBEsol": 88.2, "LDA": 99.0, "HSE06": 72.6, "methods_agree_on_the_sign": "yes"}, "the antipolar orthorhombic (Pbca) phase's energy over that of the polar phase in the film's named orientation, in meV per formula unit": {"r²SCAN+rVV10": 0.8, "r²SCAN": 0.7, "PBEsol": 0.7, "LDA": 0.8, "HSE06": -0.5, "methods_agree_on_the_sign": "too close to tell"}, "the polar phase's gap, in eV": {"r²SCAN+rVV10": 0.0, "r²SCAN": -0.01, "PBEsol": 0.0, "LDA": 0.0, "HSE06": 0.0, "methods_agree_on_the_sign": "too close to tell"}, "the polar phase's last filled and first empty levels, in eV": {"HSE06": [0.0, 0.0]}}, "phases": {"polar orthorhombic (Pca2₁)": {"search": "PET-MAD relaxed 17 starts, of which 17 kept this phase, and r²SCAN+rVV10 refined 1.", "r²SCAN+rVV10": {"a_b_c_A": [5.243, 5.024, 5.066], "volume_per_cation_site_A3": 33.36, "by_element": {"Sr": {"coordination": 6.3, "bond_A": 2.435, "bader_charge_e": 1.59}, "Hf": {"coordination": 6.7, "bond_A": 2.128, "bader_charge_e": 2.73}, "O": {"coordination": 3.4, "bond_A": 2.129, "bader_charge_e": -1.37}}, "mean_anion_shifts_from_fluorite_A": {"tetragonal_along_a": 0.346, "polar_along_c": 0.281, "antipolar_along_c": 0.282}, "mean_stress_in_the_plane_GPa": 0.0, "rms_shift_from_the_pure_phase_A": 0.1}, "r²SCAN": {"a_b_c_A": [5.259, 5.036, 5.082]}, "PBEsol": {"a_b_c_A": [5.24, 5.024, 5.065]}, "LDA": {"a_b_c_A": [5.193, 4.983, 5.019]}, "gap_eV": {"r²SCAN+rVV10": 4.16, "r²SCAN": 4.21, "PBEsol": 3.68, "LDA": 3.64, "HSE06": 5.29}, "lowest_sites_found": [{"what": "anion vacancy", "bonded_sites": ["Hf", "Hf", "Sr"], "nearest_dopant_A": 2.0}]}, "monoclinic (P2₁/c)": {"search": "PET-MAD relaxed 18 starts, of which 18 kept this phase, and r²SCAN+rVV10 refined 2.", "r²SCAN+rVV10": {"a_b_c_A": [5.06, 5.161, 5.4], "angles_deg": [85.0, 88.3, 90.5], "volume_per_cation_site_A3": 35.1, "by_element": {"Sr": {"coordination": 5.9, "bond_A": 2.41, "bader_charge_e": 1.6}, "Hf": {"coordination": 6.1, "bond_A": 2.11, "bader_charge_e": 2.73}, "O": {"coordination": 3.1, "bond_A": 2.115, "bader_charge_e": -1.37}}, "mean_stress_in_the_plane_GPa": 2.1}, "r²SCAN": {"a_b_c_A": [5.071, 5.174, 5.424], "angles_deg": [84.9, 88.3, 90.6]}, "PBEsol": {"a_b_c_A": [5.061, 5.161, 5.401], "angles_deg": [84.9, 88.3, 90.5]}, "LDA": {"a_b_c_A": [5.021, 5.12, 5.341], "angles_deg": [85.0, 88.3, 90.4]}, "gap_eV": {"r²SCAN+rVV10": 4.28, "r²SCAN": 4.34, "PBEsol": 3.82, "LDA": 3.78, "HSE06": 5.4}, "last_filled_and_first_empty_levels'_shifts_from_the_polar_phase_eV": {"HSE06": [-0.03, 0.08]}, "lowest_sites_found": [{"what": "anion vacancy", "bonded_sites": ["Hf", "Hf", "Sr"], "nearest_dopant_A": 2.1}]}, "antipolar orthorhombic (Pbca)": {"search": "PET-MAD relaxed 20 starts, of which 20 kept this phase, and r²SCAN+rVV10 refined 3.", "r²SCAN+rVV10": {"a_b_c_A": [5.24, 5.013, 5.073], "angles_deg": [90.0, 90.0, 90.1], "volume_per_cation_site_A3": 33.31, "by_element": {"Sr": {"coordination": 6.3, "bond_A": 2.459, "bader_charge_e": 1.6}, "Hf": {"coordination": 6.7, "bond_A": 2.13, "bader_charge_e": 2.73}, "O": {"coordination": 3.4, "bond_A": 2.131, "bader_charge_e": -1.37}}, "mean_stress_in_the_plane_GPa": 1.0}, "r²SCAN": {"a_b_c_A": [5.252, 5.027, 5.088], "angles_deg": [90.0, 90.0, 90.2]}, "PBEsol": {"a_b_c_A": [5.237, 5.012, 5.071], "angles_deg": [90.1, 90.0, 90.1]}, "LDA": {"a_b_c_A": [5.193, 4.968, 5.027], "angles_deg": [90.1, 89.9, 90.2]}, "gap_eV": {"r²SCAN+rVV10": 4.75, "r²SCAN": 4.77, "PBEsol": 4.18, "LDA": 3.94, "HSE06": 5.91}, "last_filled_and_first_empty_levels'_shifts_from_the_polar_phase_eV": {"HSE06": [-0.08, 0.55]}, "lowest_sites_found": [{"what": "anion vacancy", "bonded_sites": ["Hf", "Hf", "Sr"], "nearest_dopant_A": 2.0}]}, "tetragonal (P4₂/nmc)": {"search": "PET-MAD relaxed 3 starts, of which 0 kept this phase, and r²SCAN+rVV10 refined 1.", "not_found": "In r²SCAN+rVV10 it distorted past our own limits for counting it as that phase. It ended 0.33 Å rms from the pure tetragonal phase, with 4 atoms over 0.7 Å from its sites, and 31% of the way to the polar phase. That end lies at +47.4 meV per formula unit from the polar phase."}, "non-polar orthorhombic (Pbcn)": {"search": "PET-MAD relaxed 2 starts, of which 0 kept this phase, and r²SCAN+rVV10 refined 1.", "not_found": "In r²SCAN+rVV10 it relaxed to a structure nearer to the monoclinic phase. It ended 0.21 Å rms from the pure monoclinic phase, with 0 atoms over 0.7 Å from its sites, and 36% of the way to the Pbcn phase. That end lies at +42.8 meV per formula unit from the polar phase."}, "best-oriented polar": {"search": "PET-MAD relaxed 22 starts, of which 22 kept this phase, and r²SCAN+rVV10 refined 2.", "r²SCAN+rVV10": {"a_b_c_A": [5.243, 5.024, 5.066], "volume_per_cation_site_A3": 33.36, "by_element": {"Sr": {"coordination": 6.3, "bond_A": 2.434, "bader_charge_e": 1.59}, "Hf": {"coordination": 6.7, "bond_A": 2.128, "bader_charge_e": 2.73}, "O": {"coordination": 3.4, "bond_A": 2.129, "bader_charge_e": -1.37}}, "mean_stress_in_the_plane_GPa": 0.0}, "r²SCAN": {"a_b_c_A": [5.259, 5.036, 5.082]}, "PBEsol": {"a_b_c_A": [5.24, 5.024, 5.065]}, "LDA": {"a_b_c_A": [5.193, 4.983, 5.019]}, "gap_eV": {"r²SCAN+rVV10": 4.16, "r²SCAN": 4.21, "PBEsol": 3.68, "LDA": 3.64, "HSE06": 5.29}, "last_filled_and_first_empty_levels'_shifts_from_the_polar_phase_eV": {"HSE06": [0.0, 0.0]}}}, "r²SCAN+rVV10_structure_of_the_polar_phase": {"cell_A": [[10.487, 0.003, -0.002], [0.0, 10.048, -0.002], [0.0, 0.003, 10.131]], "fractional_positions": {"Sr": "0.0003 0.9874 0.9977", "Hf": "0.0186 0.0102 0.4988; 0.9863 0.2405 0.2463; 0.9857 0.2426 0.7508; 0.0173 0.5147 0.0027; 0.0189 0.5043 0.4967; 0.9851 0.7400 0.2567; 0.9901 0.7326 0.7306; 0.2329 0.0114 0.2513; 0.2342 0.0110 0.7515; 0.2620 0.2388 0.9985; 0.2671 0.2404 0.4998; 0.2352 0.5103 0.2491; 0.2351 0.5077 0.7520; 0.2711 0.7443 0.0006; 0.2712 0.7442 0.5010; 0.5173 0.0122 0.9998; 0.5188 0.0116 0.4991; 0.4825 0.2423 0.2493; 0.4839 0.2414 0.7495; 0.5115 0.5055 0.0012; 0.5172 0.5087 0.5019; 0.4832 0.7431 0.2523; 0.4852 0.7432 0.7501; 0.7362 0.0147 0.2464; 0.7362 0.0131 0.7459; 0.7660 0.2453 0.0004; 0.7696 0.2420 0.4992; 0.7338 0.5067 0.2540; 0.7346 0.5092 0.7531; 0.7480 0.7370 0.0114; 0.7650 0.7435 0.5024", "O": "0.1354 0.1492 0.1294; 0.1190 0.1477 0.3760; 0.1330 0.1445 0.6221; 0.1261 0.1586 0.8680; 0.0665 0.4156 0.1803; 0.1859 0.4102 0.4293; 0.0683 0.4129 0.6788; 0.1854 0.4177 0.9345; 0.1333 0.6515 0.1244; 0.1194 0.6443 0.3758; 0.1360 0.6446 0.6218; 0.1118 0.6511 0.8729; 0.0722 0.9078 0.2126; 0.1903 0.9159 0.4443; 0.0626 0.9133 0.6916; 0.1976 0.9049 0.9232; 0.3841 0.1053 0.1231; 0.3697 0.1062 0.3750; 0.3851 0.1067 0.6243; 0.3700 0.1043 0.8745; 0.3177 0.3418 0.1811; 0.4356 0.3402 0.4321; 0.3174 0.3412 0.6805; 0.4327 0.3396 0.9289; 0.3838 0.6055 0.1270; 0.3685 0.6062 0.3757; 0.3852 0.6057 0.6261; 0.3658 0.6075 0.8753; 0.3214 0.8428 0.1807; 0.4372 0.8418 0.4302; 0.3199 0.8405 0.6808; 0.4458 0.8383 0.9328; 0.6298 0.1477 0.1232; 0.6199 0.1459 0.3725; 0.6339 0.1482 0.6228; 0.6149 0.1441 0.8740; 0.5669 0.4096 0.1806; 0.6841 0.4106 0.4316; 0.5690 0.4130 0.6842; 0.6846 0.4168 0.9326; 0.6283 0.6420 0.1316; 0.6167 0.6466 0.3793; 0.6360 0.6458 0.6296; 0.6128 0.6436 0.8790; 0.5759 0.9059 0.1747; 0.6871 0.9114 0.4279; 0.5697 0.9114 0.6790; 0.7052 0.9133 0.9292; 0.8721 0.1187 0.1300; 0.8712 0.1033 0.3753; 0.8850 0.1069 0.6226; 0.8577 0.1240 0.8655; 0.8195 0.3476 0.1790; 0.9347 0.3398 0.4271; 0.8171 0.3443 0.6758; 0.9299 0.3559 0.9234; 0.8788 0.6084 0.1244; 0.8659 0.6065 0.3762; 0.8837 0.6002 0.6233; 0.8686 0.6448 0.8772; 0.8293 0.8492 0.1659; 0.9369 0.8345 0.4408; 0.8212 0.8416 0.6830"}}, "notes_on_the_results": {"doubts": ["The cell that is listed as the monoclinic phase is strongly distorted, and lies 27% of the way to the polar phase."]}, "run_times": ["one phase's search with PET-MAD, and its r²SCAN+rVV10 relaxations in our DFT code, 10 runs (95 atoms): 397 to 3,605 s each on 4 vCPUs (AMD EPYC).", "tighter r²SCAN+rVV10 relaxations of the phases in our DFT code, 5 runs (95 atoms): 71 to 149 s each on 8 vCPUs (AMD EPYC, Intel Xeon).", "one phase's r²SCAN+rVV10 relaxations in our DFT code as a clamped film, with starts and steps from PET-MAD, 6 runs (95 atoms): 129 to 299 s each on 8 vCPUs (AMD EPYC, Intel Xeon).", "r²SCAN+rVV10 single points in our DFT code, with a search for lower electronic states and Bader charges (95 atoms): 2,667 s on 8 vCPUs (AMD EPYC).", "the phases, bands and saddle relaxed again in r²SCAN, in our DFT code, with steps from PET-MAD (95 atoms): 4,197 s on 8 vCPUs (AMD EPYC).", "tighter r²SCAN relaxations of the phases in our DFT code (95 atoms): 432 s on 8 vCPUs (Intel Xeon).", "r²SCAN single points in our DFT code, with a search for lower electronic states (95 atoms): 681 s on 8 vCPUs (AMD EPYC).", "the phases, bands and saddle relaxed again in PBEsol, in our DFT code, with steps from PET-MAD (95 atoms): 4,338 s on 8 vCPUs (Intel Xeon).", "tighter PBEsol relaxations of the phases in our DFT code (95 atoms): 307 s on 8 vCPUs (Intel Xeon).", "PBEsol single points in our DFT code, with a search for lower electronic states (95 atoms): 327 s on 8 vCPUs (Intel Xeon).", "the phases, bands and saddle relaxed again in LDA, in our DFT code, with steps from PET-MAD (95 atoms): 4,343 s on 8 vCPUs (AMD EPYC).", "tighter LDA relaxations of the phases in our DFT code (95 atoms): 127 s on 8 vCPUs (Intel Xeon).", "LDA single points in our DFT code, with a search for lower electronic states (95 atoms): 288 s on 8 vCPUs (Intel Xeon).", "HSE06 single points in our DFT code, with a search for lower electronic states (95 atoms): 6,696 s on 16 vCPUs (AMD EPYC).", "r²SCAN+rVV10 single points in our DFT code, with a search for lower electronic states (95 atoms): 317 s on 8 vCPUs (Intel Xeon).", "HSE06 single points in our DFT code, with a search for lower electronic states (95 atoms): 75 s on one H100."]}